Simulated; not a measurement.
{"formula": "Sc4MgFe", "space_group": "F-43m", "property": "orbital make-up of the electronic states", "method": {"name": "r²SCAN, with Löwdin's projections of the states", "program": "our DFT code", "known_error": "In our tests on 61 crystals, our DFT code and VASP agreed within 0.05 eV on a centre and 1 point on a share nine times in ten, but another choice of orbitals often changes a share by 10 to 60% of itself, and typically moves a centre by 0.1 eV, or by 0.3 for an early metal's d and 0.7 for a metal's p."}, "notes": ["Our DFT code projects the states on free atoms' orbitals, made orthogonal by Löwdin's method, and our own script averages over energy, so counts and shares are approximate.", "A shell's centre is the mean energy of the middle 80% of its filled states, over all its element's atoms, and its marks are the means around their 10% and 90% points. Its count includes its share of the bonds, so a formally empty shell has one too.", "Energies are from the Fermi level, and states are counted down to −12 eV, or −17 for Sc 3d. A shell may have gaps between its marks, so its centre is a mean and needn't be a level. Weight in a distant band can pull a mark far out, and the centre too.", "Densities of states are of both spins, and are converged to about 5%, except beside narrow peaks and in dips. Those at the Fermi level are averaged over about 0.1 eV, so beside a steep edge they take in its tail.", "The rest of the states lies in shells that aren't named, such as most elements' outer s, or in no orbital, as between the atoms. Most metals' empty p shells aren't projected on, so their neighbours' counts and shares take in part of that weight.", "The d shell of Sc is wide enough to take in part of the neighbours' states, so its weight in the filled states and at the Fermi level can be too high.", "The remaining notes are on the crystal's structure and ground state.", "r²SCAN puts the magnetic metals Cr, Fe and Co too low in energy beside many of their compounds, so one that has been made can seem unstable, most of all where that element is among its competing phases.", "r²SCAN can give a metal moments that are too large, or that the real one lacks, and can choose the wrong order."], "structure": {"cell": {"a": 12.828}, "sites": [["Sc", "16e", 0.0959, 0.0959, 0.0959], ["Sc", "24f", 0.3076, 0, 0], ["Sc", "24g", 0.5654, 0.25, 0.25], ["Mg", "16e", 0.3315, 0.3315, 0.3315], ["Fe", "16e", 0.8899, 0.8899, 0.8899]], "relaxed_in": "r²SCAN", "starting_structure": "a guess, made by putting other elements into a known structure and scaling its cell"}, "values": {"filled_shells": {"Sc 3d": {"electrons_per_atom": 1.9, "centre_eV": -1.15, "lower_mark_eV": -2.7, "upper_mark_eV": -0.2}, "Fe 3d": {"electrons_per_atom": 6.9, "centre_eV": -2.08, "lower_mark_eV": -2.9, "upper_mark_eV": -0.6}}, "states_at_the_fermi_level_per_eV_per_atom": 0.96, "mean_states_per_eV_per_atom_in_ranges_from_the_fermi_level": {"−1.5 to 0 eV": 1.03, "−0.3 to 0 eV": 1.02, "0 to 0.3 eV": 1.39, "0 to 1.5 eV": 1.18}, "shares_at_the_fermi_level_percent": {"Sc 3d": 68, "Fe 3d": 11, "the rest": 21}, "states_at_the_fermi_level_per_eV_per_atom_of_its_element": {"Sc 3d": 0.98, "Fe 3d": 0.62}}, "ground_state": {"method": "r²SCAN", "program": "our DFT code", "energy_above_hull_meV_per_atom": 100, "magnetic_order": "ferrimagnetic"}, "notes_on_the_results": {"notes": ["Within 1.5 eV of the Fermi level the density of states, per eV and atom and averaged over about 0.1 eV, is highest (1.83) at the upper end of that range. Within 1.5 eV of the Fermi level it is lowest (0.67) at the lower end of that range."]}, "run_times": {"this_property": ["Our DFT code, r²SCAN single point with density of states (24 atoms, 5×5×5 k-mesh, 9×9×9 k-mesh for the density of states, spin-polarised): 2.6 min on 16 vCPUs (Intel Xeon)."]}}